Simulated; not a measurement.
{"formula": "NaPbBiS3", "space_group": "P2_1/m", "property": "relaxed structure and formation energy", "method": {"name": "r²SCAN+rVV10", "program": "dft"}, "notes": ["A learned potential took the relaxation's first steps, and DFT finished it. No distortion of lower symmetry was looked for, except any that an order of spins or orbitals brings, so the crystal may be unstable against one.", "The values with spin–orbit coupling rest on a further run, with no atom moved. All the others leave it out. In our tests on four compounds of Pb, formation energies lay 0.12 eV per atom below measured enthalpies on average without the coupling, and 0.03 below with it.", "The hull is built from a list of measured and predicted phases of these elements, in the same method. Most of those were relaxed by a learned potential and then loosely by DFT, which in a few left the potential's cell as it was.", "Without spin–orbit coupling, which lowers free atoms of Tl, Pb, Bi and Po, the cohesive energy is too high.", "A label such as S1 counts that element's sites, in the structure's order.", "The formation energy is relative to bcc Na, fcc Pb, rhombohedral Bi and orthorhombic S₈.", "Our list of phases has no other structure of this formula, so none was compared.", "Its two gaps alone don't show whether spin–orbit coupling has inverted the bands.", "Without spin–orbit coupling, the gap in r²SCAN+rVV10 of a compound of Pb, Bi or Po can be far wider than the real one, as it is in PbTe and Bi₂Te₃.", "With spin–orbit coupling a gap in r²SCAN+rVV10 is usually too narrow, unless the bands are inverted, so it needn't be nearer the real one than the gap without."], "structure": {"cell": {"a": 7.139, "b": 4.072, "c": 10.129, "beta": 90.4}, "sites": [["Na", "2e", 0.2504, 0.25, 0.501], ["Pb", "2e", 0.5795, 0.25, 0.1775], ["Bi", "2e", 0.9144, 0.25, 0.8217], ["S", "2e", 0.2316, 0.25, 0.0073], ["S", "2e", 0.5938, 0.25, 0.668], ["S", "2e", 0.9242, 0.25, 0.3303]], "relaxed_in": "r²SCAN+rVV10", "before_relaxation": {"source": "a calculated one from the Alexandria database", "space_group": "P2_1/m", "cell": {"a": 7.222, "b": 4.113, "c": 10.283, "beta": 90.36}, "sites": [["Na", "2e", 0.249, 0.25, 0.4995], ["Pb", "2e", 0.5786, 0.25, 0.1774], ["Bi", "2e", 0.9154, 0.25, 0.824], ["S", "2e", 0.2305, 0.25, 0.0072], ["S", "2e", 0.5955, 0.25, 0.6709], ["S", "2e", 0.9239, 0.25, 0.3267]]}}, "values": {"formation_energy_eV_per_atom": -0.808, "energy_above_hull_meV_per_atom": 12, "cohesive_energy_eV_per_atom": 3.48, "band_gap_eV": 1.35, "gap_is_direct": false, "least_direct_gap_eV": 1.51, "density_g_per_cm3": 6.04, "volume_Å3_per_atom": 24.54, "magnetic_order": "none", "formation_energy_with_spin_orbit_eV_per_atom": -0.711, "band_gap_with_spin_orbit_eV": 0.83, "least_direct_gap_with_spin_orbit_eV": 0.98, "dimensions_of_bonding": 3, "is_polar": false, "nearest_neighbours_Å": {"Bi–S": 2.76, "Pb–S": 2.85, "Na–S": 2.89}, "neighbours": {"Na": "6 S (3 at 2.89, 2 at 2.94 and 1 at 2.97 Å) [NaS₆ octahedron]", "Pb": "6 S at 2.85 to 3.08 Å [PbS₆ octahedron, angles 83 to 94°]", "Bi": "6 S at 2.76 to 2.93 Å [BiS₆ octahedron, angles 84 to 93°]", "S1": "3 Bi (2 at 2.87 and 1 at 2.93 Å) and 3 Pb (1 at 3.01 and 2 at 3.08 Å)", "S2": "1 Bi at 2.76 Å, 2 Pb at 2.85 Å and 3 Na (2 at 2.89 and 1 at 2.97 Å)", "S3": "2 Bi at 2.80 Å, 3 Na (1 at 2.89 and 2 at 2.94 Å) and 1 Pb at 2.90 Å"}, "lowest_mixture_of_other_formulas": [{"formula": "NaBiS2", "space_group": "R-3m", "share_of_atoms": 0.667, "formation_energy_eV_per_atom": -0.894, "structure_is_from": "the Materials Project"}, {"formula": "PbS", "space_group": "Fm-3m", "share_of_atoms": 0.333, "formation_energy_eV_per_atom": -0.671, "structure_is_from": "the Materials Project"}], "energy_above_that_mixture_meV_per_atom": 12}, "notes_on_the_results": {"notes": ["Through its 6 S, Na shares edges with 6 Na, 3 Pb and 3 Bi, and corners with 3 Pb and 3 Bi. Through its 6 S, Pb shares edges with 3 Na, 4 Pb and 5 Bi, and corners with 3 Na and 3 Bi. Through its 6 S, Bi shares edges with 3 Na, 5 Pb and 4 Bi, and corners with 3 Na and 3 Pb.", "No moments survive from a start with parallel spins.", "The band gap is indirect, from the zone-boundary point k = (0.5, 0, 0) to Γ. The least direct gap lies at Γ. Here k is in the reciprocal axes of the conventional cell."], "on_the_method": {"known_error": "On compounds with a large volume per atom in our tests, it missed measured formation enthalpies by 0.06 eV per atom and volumes by 1.7% on average. Its competing phases and elements may have used any of our builds. Put on one zero, their energies agreed within 0.13 meV per atom in nine of ten, but about one magnetic run in fifty ended in another state."}}, "run_times": {"relaxation_and_ground_state": ["The learned potential PET-MAD, first guess at the structure, which DFT may not use (12 atoms): 12 s on 4 vCPUs (AMD EPYC).", "r²SCAN+rVV10 single point, 2 runs (12 atoms): 10 s (24 k-points) and 16 s (36 k-points, spin-polarised) on 4 vCPUs (Intel Xeon).", "r²SCAN+rVV10 single point (12 atoms, 144 k-points): 9 s on 16 vCPUs (Intel Xeon).", "r²SCAN+rVV10 relaxation (12 atoms, 36 k-points, 6 steps): 8 s on 16 vCPUs (Intel Xeon).", "r²SCAN+rVV10 single point with band energies (12 atoms, 36 k-points, bands at 86 k-points): 5 s on 16 vCPUs (AMD EPYC).", "r²SCAN+rVV10 single point with band energies (12 atoms, 36 k-points, bands at 16 k-points): 21 s on 4 vCPUs (Intel Xeon).", "r²SCAN+rVV10+SOC single point with band energies, 2 runs (12 atoms, 24 k-points): 8 s (with a search for the band edges over many further k-points) and 16 s (bands at 13 k-points) on 16 vCPUs.", "Together these used 16 vCPU-minutes."]}}